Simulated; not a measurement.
{"formula": "MnCrGeF6", "space_group": "Cc", "property": "band gap", "method": {"name": "HSE06, without phonons or spin–orbit coupling", "program": "dft", "known_error": "In our tests on 44 magnetic insulators of 3d metals, HSE06 missed the measured gap, mostly an edge of absorption, by 0.7 eV on average, and was usually too wide."}, "notes": ["Excitations within a partly filled d shell can absorb light far below this gap.", "Coordinates of k are in the reciprocal axes of the conventional cell.", "The remaining notes are on the crystal's structure and ground state.", "r²SCAN+U can choose the wrong magnetic order, or give one to a crystal that really has none.", "With a U, an order of the d orbitals can distort a crystal far more than it really does."], "caution": "The crystal's structure or ground state is in some doubt; see the notes after the results.", "structure": {"cell": {"a": 5.389, "b": 11.081, "c": 9.439, "beta": 95.57}, "sites": [["Mn", "4a", 0, 0.1417, 0], ["Cr", "4a", 0.011, 0.1563, 0.4792], ["Ge", "4a", 0.0416, 0.4998, 0.7294], ["F", "4a", 0.161, 0.0078, 0.4167], ["F", "4a", 0.1866, 0.3839, 0.8641], ["F", "4a", 0.2011, 0.3738, 0.3376], ["F", "4a", 0.327, 0.212, 0.5747], ["F", "4a", 0.3377, 0.4864, 0.6323], ["F", "4a", 0.3456, 0.2069, 0.0568]], "relaxed_in": "r²SCAN+U (U = 1.7 eV on Mn and 1 eV on Cr)", "starting_structure": "a calculated one from the Alexandria database"}, "values": {"band_gap_eV": 4.51, "gap_type": "direct", "valence_top_at": "zone-boundary point k = (0, 1, 0)", "conduction_bottom_at": "zone-boundary point k = (0, 1, 0)", "least_direct_gap_eV": 4.51, "sizes_of_the_largest_moments_within_atomic_spheres_μB": {"Mn": 4.16, "Cr": 3.04}}, "ground_state": {"method": "r²SCAN+U", "program": "dft", "energy_above_hull_meV_per_atom": 163, "band_gap_eV": 3.17, "magnetic_order": "antiferromagnetic", "kind_of_order_is_decided_in_this_method": false}, "notes_on_the_results": {"notes": ["The valence bands are as high at the zone-boundary point k = (0, 1, 0.5), to within 0.01 eV.", "The remaining notes are on the crystal's structure and ground state.", "The crystal's relaxation moved far from the starting structure.", "The crystal's relaxation began in space group P-31c with 18 atoms in the primitive cell, and didn't keep that symmetry.", "The magnetic order is undecided, since the lowest states are too close to rank with confidence.", "The gap depends on the order: in r²SCAN+U and on the same k-points, another state, with a net moment of 1.0 μB per formula unit, has a gap that is 0.08 eV narrower."]}, "run_times": {"this_property": ["HSE06 single point with band energies (18 atoms, 24 k-points, bands at 5 k-points, spin-polarised): 75 s on 16 vCPUs (AMD EPYC)."]}}